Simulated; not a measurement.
{"material": "amorphous Si₇₉Al₂₁ oxynitride with 51% N", "nominal_atomic_percent": {"Al": 8.37, "N": 30.68, "O": 29.48, "Si": 31.47}, "how_its_cells_were_made": "The learned potential PET-MAD-S 1.6 cooled 6 melts of about 98 atoms (starting temperature 3900 to 4300 K) at 85 to 95 K/ps, with its pressure corrected to DFT's, to 45% of their starting temperature, and then to 300 K in a few ps. VASP, in r²SCAN+rVV10 without spin, then relaxed each glass's atoms and volume at 0 K. Springs kept the hot anions from pairing. So fast a quench leaves more disorder than a real glass has, and the composition may really crystallise or unmix.", "cell": "Number 1 of 6. One cell's values scatter about the glass's.", "atoms_in_the_cell": {"Al": 8, "N": 30, "O": 29, "Si": 31}, "structure": {"method": "A learned potential's quench, last relaxed in r²SCAN+rVV10 by our DFT code.", "cubic_cell_side_angstrom": 10.561, "positions_angstrom": {"Al": [[7.06, 10.27, 8.63], [9.86, 5.62, 2.3], [4.81, 4.41, 10.0], [5.82, 7.67, 9.34], [1.71, 4.64, 0.13], [2.13, 0.47, 9.65], [4.45, 1.33, 9.2], [5.69, 0.92, 2.58]], "N": [[1.97, 0.06, 5.9], [0.06, 3.29, 6.68], [6.94, 3.57, 2.74], [5.39, 6.83, 5.74], [0.72, 9.96, 9.44], [2.9, 6.44, 2.25], [6.29, 4.1, 8.84], [9.07, 4.82, 8.69], [4.27, 7.25, 8.32], [4.8, 9.98, 1.93], [8.17, 2.77, 10.39], [6.8, 10.31, 6.83], [2.36, 7.54, 6.04], [5.48, 7.46, 3.0], [4.58, 7.61, 0.32], [0.71, 8.66, 1.68], [6.28, 9.32, 9.89], [5.27, 5.07, 1.14], [3.18, 5.23, 9.82], [8.09, 8.35, 5.37], [0.47, 3.77, 9.69], [9.23, 2.09, 2.27], [9.53, 0.49, 6.05], [5.75, 9.42, 4.47], [0.55, 1.97, 4.39], [8.52, 2.78, 4.96], [2.94, 1.33, 8.26], [0.54, 9.29, 4.46], [4.56, 2.33, 2.2], [9.58, 7.19, 3.19]], "O": [[4.17, 2.74, 10.29], [7.45, 6.2, 4.45], [9.41, 10.48, 0.59], [1.82, 4.49, 4.34], [3.16, 8.98, 3.87], [2.15, 1.38, 0.65], [4.3, 4.6, 3.49], [9.74, 8.14, 9.99], [9.11, 9.94, 3.01], [0.68, 5.87, 1.16], [3.88, 10.37, 10.04], [6.08, 3.95, 5.25], [2.67, 2.71, 5.97], [10.19, 6.4, 5.64], [8.74, 9.56, 8.05], [6.23, 1.35, 9.03], [7.14, 0.79, 1.61], [10.02, 4.34, 3.42], [4.29, 9.16, 6.56], [7.51, 5.45, 6.79], [8.96, 4.61, 1.09], [8.22, 2.27, 7.72], [0.16, 8.11, 7.39], [1.08, 5.6, 7.6], [2.05, 7.58, 10.32], [2.4, 3.8, 1.68], [4.53, 1.02, 6.06], [6.28, 1.43, 4.18], [7.15, 6.67, 9.12]], "Si": [[4.06, 7.55, 6.67], [4.66, 8.97, 3.25], [2.15, 9.06, 5.13], [3.27, 2.38, 1.15], [0.44, 0.35, 5.15], [2.76, 4.88, 3.06], [6.43, 5.48, 5.63], [8.68, 0.5, 1.9], [9.4, 3.98, 10.13], [9.74, 2.78, 3.72], [6.38, 7.8, 4.57], [9.21, 2.21, 6.41], [8.33, 9.78, 6.34], [3.39, 6.87, 9.7], [4.7, 6.58, 1.75], [10.18, 8.94, 8.62], [6.95, 2.86, 4.37], [8.07, 3.11, 1.53], [8.96, 7.02, 4.78], [10.51, 9.34, 0.29], [0.87, 6.87, 6.62], [5.4, 10.23, 5.93], [1.31, 3.22, 5.35], [7.21, 2.68, 8.96], [0.09, 4.36, 8.06], [1.65, 7.24, 1.31], [5.29, 3.89, 2.36], [10.26, 8.76, 3.09], [4.93, 9.41, 0.35], [7.46, 5.3, 8.39], [3.01, 1.24, 6.61]]}}, "density": {"method": "The volume that VASP's r²SCAN+rVV10 gave after the learned potential's quench.", "known_error": "It was 4% from the measured density (root mean square) in 45 oxide glasses and dense films.", "g_per_cm3": 2.78}, "thermal_conductivity": {"method": "Calculated by the harmonic theory of Allen and Feldman, in r²SCAN+rVV10 without spin, by our plane-wave PAW DFT code. That relaxed the cell's atoms again at its volume, to 0.003 eV/Å, and found its force constants by perturbation theory, at 500 eV and Γ. They were interpolated to 4×4×4 wavevectors, with the long-ranged forces of the Born charges. A mode's diffusivity sums its couplings to the others by the heat flux, and we gave that sum's delta function a Gaussian's standard deviation of 1.8 meV, which is four spacings of the lower half of the modes. The modes have Bose–Einstein statistics, and the structure is frozen at every temperature. Anharmonicity, the long free paths of sound waves, any electrons' heat and a film's interfaces are left out.", "known_error": "It usually reads low, and it failed its check on films. For about 55 bulk oxide glasses at room temperature, it gave a median 0.8 of the measured value, and 0.65 to 1.1 for eight in ten. About a quarter of those were measured as diffusivities, which we multiplied by our own heat capacities. For 19 oxide and nitride films the median was 0.8 too, but that range was 0.5 to 1.6, and it predicted the changes between one laboratory's films no better than assuming none. In–Zn and In–Ga–Zn oxides read 0.45 to 0.75, and no oxide of Hf or Zr could be checked. Other temperatures are nearly unchecked, and the cold values can be much lower still, as Si₃N₄'s was at 100 K.", "at_300_k_w_per_m_k": 1.17, "along_x_y_and_z_at_300_k_w_per_m_k": [1.16, 1.12, 1.22], "by_temperature_w_per_m_k": {"100 K": 0.46, "150 K": 0.715, "200 K": 0.909, "250 K": 1.06, "300 K": 1.17, "400 K": 1.32, "500 K": 1.41, "600 K": 1.47}}, "dielectric_response": {"method": "Perturbation theory in r²SCAN+rVV10 by our DFT code, on a shifted 2×2×2 mesh, with the ions' part from the harmonic modes at Γ. One soft mode can dominate that part in a cell.", "known_error": "These weren't themselves checked against measurements. In 356 oxide cells both constants were a median 2% above those of a method in VASP, whose static constant erred by about 25% against measured oxides. That one was 1.6 to 1.8 times too high for five of nine films with much La or Zr, and only 0.4 to 0.6 of the four highest measured constants, those of Nb₂O₅, SrTa₂O₆, LaLuO₃ and a bismuth borate.", "electronic_dielectric_constant": 3.15, "static_dielectric_constant": 6.47, "mean_born_charges_e": {"Al": 2.71, "N": -2.2, "O": -1.88, "Si": 3.19}}, "run_times": ["r²SCAN+rVV10 relaxation, perturbation theory with a field and Allen–Feldman sums in our DFT code (98 atoms): 422 s on 16 vCPUs (AMD EPYC)."]}